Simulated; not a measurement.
{"formula": "CsF", "space_group": "Fm-3m", "property": "the elastic constants, and the bulk, shear and Young's moduli", "method": {"name": "small strains, starting from the crystal as relaxed in AM05", "program": "VASP 6.6.1", "run_in": "AM05", "as_run": ["VASP strained the relaxed crystal, in AM05."], "in_general": "The cell is strained slightly along each independent direction, its atoms are relaxed, and the elastic constants are read from the stresses, in the ground state's own method and magnetic order. The moduli are Hill's means for a dense polycrystal at 0 K. They say how a perfect crystal gives at first, and nothing of when it yields or breaks. Our DFT code, VASP or ABINIT gives the forces and stresses, and our own scripts fit the constants to them. Outside our DFT code they also relax the atoms, and they correct VASP's stress for its cutoff."}, "notes": ["VASP strained the relaxed crystal, in AM05."], "values": {"bulk_modulus_in_GPa": 22, "shear_modulus_in_GPa": 10, "Young's_modulus_in_GPa": 26}, "structure": {"cell": {"a": 6.052}, "sites": [["Cs", "4a", 0, 0, 0], ["F", "4b", 0.5, 0.5, 0.5]], "relaxed_in": "AM05", "starting_structure": "a measured one from the Crystallography Open Database"}, "notes_on_the_results": {"notes": ["Elastic constants in GPa (atoms relaxed under strains of about 1%): C₁₁ = 39.2, C₁₂ = 13.6, C₄₄ = 8.2.", "A polycrystal, by Hill's mean: bulk modulus 22.1 GPa, shear modulus 9.8 GPa, Young's modulus 25.6 GPa, Poisson's ratio 0.31."]}, "run_times": {"this_calculation": ["The learned potential PET-OMat, finite-difference Hessian to precondition DFT's relaxation, 2 runs (2 atoms): 1 s each on 4 vCPUs (AMD EPYC).", "VASP, AM05 relaxation in a fixed cell for the elastic constants, 2 runs (2 atoms, 7×7×7 k-mesh, 1 step): 12 to 14 s each on 16 vCPUs (Intel Xeon).", "Together these used 7.1 vCPU-minutes."]}}